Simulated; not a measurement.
{"formula": "Ca3PN", "space_group": "Pm-3m", "property": "surface energy and band edges", "of": {"face": "(1 1 0)", "termination": "half a plane of Ca, with CaPN at 1.66 Å beneath it as cut"}, "method": {"name": "r²SCAN on a slab", "program": "dft"}, "notes": ["The cut leaves half of one plane on each side, and a face that ends in a whole plane can have very different values.", "The cut breaks 19.2 Ca–P (3.32 Å) and 6.4 Ca–N (2.35 Å) bonds per nm², for the two new faces together.", "The slab is bare and stoichiometric. A learned potential (PET-OMat) chose its cut and starting positions, from which r²SCAN relaxed it, with its middle held.", "The remaining notes are on the crystal's structure and ground state.", "A real form can lie above another if it is made at high pressure or temperature. DFT can also misrank two forms, as r²SCAN puts rutile above anatase, and hcp Co above bcc.", "The gap in r²SCAN is typically 20 to 30% too narrow, by our tests."], "caution": "Some of these results are doubtful; see the notes after them.", "structure": {"cell": {"a": 4.699}, "sites": [["Ca", "3c", 0, 0.5, 0.5], ["P", "1a", 0, 0, 0], ["N", "1b", 0.5, 0.5, 0.5]], "relaxed_in": "r²SCAN", "starting_structure": "a calculated one from the Materials Project", "slab": {"atoms": 35, "thickness_A": 23.3, "surface_cell": {"a": 4.7, "b": 6.65, "gamma": 90.0}}}, "values": {"surface_energy_J_per_m2": null, "ionisation_energy_eV": null, "electron_affinity_eV": null}, "ground_state": {"method": "r²SCAN", "program": "dft", "energy_above_hull_meV_per_atom": 28, "magnetic_order": "none"}, "notes_on_the_results": {"notes": ["More than 3.5 Å below the face, neighbouring atoms move 0.5 Å against each other as the slab relaxes, so it may no longer be a piece of this crystal. So its figures are unreliable, and none is given as a value.", "The remaining notes are on the crystal's structure and ground state.", "The crystal lies 28 meV per atom above another structure of this formula, one built by analogy with a form of Ca₃AsN, in space group Pnma."], "on_the_method": {"known_error": "None applies, since it gives no value."}}, "run_times": {"this_property": ["The learned potential PET-OMat, first guess at the structure, which DFT may not use (5 atoms): 8 s on 4 vCPUs (AMD EPYC).", "The learned potential PET-OMat, screening and relaxations of candidate slabs, 3 runs (at most 128 atoms): from 46 s (1 face) to 2.3 min (7 faces) on 16 vCPUs, summing to 4.1 min.", "r²SCAN relaxation in a fixed cell (25 atoms, 12 k-points, cell with vacuum, 5 steps): 52 s on 4 vCPUs (Intel Xeon 6975P-C).", "r²SCAN single point, 3 runs: from 10 s (5 atoms, 330 k-points) to 1.7 min (25 atoms, 30 k-points, cell with vacuum) on 4 vCPUs (Intel Xeon), summing to 2.2 min.", "r²SCAN relaxation in a fixed cell, 11 runs (cell with vacuum): from 20 s (30 atoms, 8 k-points, 5 steps) to 4.9 min (90 atoms, 16 k-points, 7 steps) on 16 vCPUs (AMD EPYC), summing to 16 min.", "r²SCAN single point, 14 runs: from 21 s (30 atoms, 18 k-points, cell with vacuum) to 4.5 min (90 atoms, 36 k-points, cell with vacuum) on 16 vCPUs (AMD EPYC), summing to 21 min.", "r²SCAN single point, 10 runs: from 6 s (5 atoms, 150 k-points) to 56 s (30 atoms, 18 k-points, cell with vacuum) on 4 vCPUs (AMD EPYC), summing to 3.9 min.", "r²SCAN single point with band energies, 5 runs (cell with vacuum): from 55 s (35 atoms, 30 k-points, bands at 22 k-points) to 5.6 min (90 atoms, 36 k-points, bands at 13 k-points) on 16 vCPUs (AMD EPYC), summing to 13 min.", "r²SCAN single point with band energies, 2 runs (5 atoms, bands at 1 k-point): 5 s (128 k-points) and 5 s (5×5×5 k-mesh) on 4 vCPUs (AMD EPYC).", "HSE06 single point (5 atoms, 128 k-points): 7 s on 16 vCPUs (AMD EPYC).", "HSE06 single point (30 atoms, 10 k-points, cell with vacuum): 1.7 min on 16 vCPUs (AMD EPYC).", "Together these used 15 vCPU-hours.", "These runs were for 6 cuts of its faces together."]}}